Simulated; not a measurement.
{"formula": "AuTeSe", "space_group": "P2/c", "property": "Mössbauer parameters", "of": {"nucleus": "197Au"}, "method": {"name": "r²SCAN+rVV10", "program": "dft", "known_error": "Those of linear gold(I) were 11 to 38% too small, and those of square-planar gold(III) up to 1.9 mm/s off, most of all where the measured one is near zero."}, "notes": ["Spin–orbit coupling is left out, which can move the gradients at and beside Au and Te. In our tests it moved some heavy elements' by next to nothing, and Bi's in Bi₂Se₃ by over half."], "values": {"sites": {"Au1": {"isomer_shift_mm_per_s": null, "quadrupole_splitting_mm_per_s": 2.08, "Vzz_1e21_V_per_m2": 19.5, "asymmetry": 0.21, "Vzz_axis": "at 89° to its shortest bond (to Se)"}, "Au2": {"isomer_shift_mm_per_s": null, "quadrupole_splitting_mm_per_s": -1.33, "Vzz_1e21_V_per_m2": -12.0, "asymmetry": 0.5, "Vzz_axis": "towards a neighbouring Se"}}}, "structure": {"cell": {"a": 8.505, "b": 4.323, "c": 9.809, "beta": 124.49}, "sites": [["Au", "2a", 0, 0, 0], ["Au", "2f", 0.5, 0.4622, 0.25], ["Te", "4g", 0.3117, 0.0352, 0.8109], ["Se", "4g", 0.1918, 0.3969, 0.9612]], "relaxed_in": "r²SCAN+rVV10", "starting_structure": "a calculated one, made by putting other elements into a structure from the Materials Project or the Crystallography Open Database and relaxing it with the learned potential PET-OMat"}, "ground_state": {"method": "r²SCAN+rVV10", "program": "dft", "energy_above_hull_meV_per_atom": 41, "magnetic_order": "none"}, "notes_on_the_results": {"notes": ["The parameters are for atoms at rest. Velocities are for the γ ray of 77.3 keV. The splitting has the sign of eQVzz, for the ground level's tabulated quadrupole moment Q of +547 mb (Stone, IAEA, INDC(NDS)-0833, 2021). A site's number counts its element's sites in the structure's order.", "At Au1 the isomer shift comes out as +1.66 mm/s.", "At Au2 the isomer shift comes out as +0.59 mm/s.", "By Löwdin's projections in the DFT code, Au1's d orbitals hold 9.54 electrons, and dxy + dx²−y² − (dxz + dyz)/2 − dz² is −0.27, with z along the axis of Vzz; Au2's d orbitals hold 9.61 electrons, and dxy + dx²−y² − (dxz + dyz)/2 − dz² is +0.11, with z along the axis of Vzz. These counts move charge from anions to cations, so they compare only between sites with like neighbours, and to about 0.03 electron. A positive imbalance makes Vzz more positive, but uneven p orbitals, which aren't counted, often outweigh it.", "The isomer shift is against a source in Pt, from the density at the nucleus by a straight line that is fitted to the measured shifts of 12 sites. It misses those by nearly a fifth of their range, so the shift isn't given as a value."]}, "run_times": {"this_property": ["r²SCAN+rVV10 single point with electric field gradients (12 atoms, 672 k-points): 44 s on 16 vCPUs (Intel Xeon).", "r²SCAN+rVV10 single point with electric field gradients on a coarser k-mesh as a check (12 atoms, 300 k-points): 42 s on 4 vCPUs (Intel Xeon).", "r²SCAN+rVV10 single point (12 atoms, 300 k-points): 22 s on 16 vCPUs (AMD EPYC).", "Together these used 20 vCPU-minutes."]}}